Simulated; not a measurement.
{"formula": "NaNO2", "space_group": "Imm2", "property": "the elastic constants, and the bulk, shear and Young's moduli, in a hybrid", "method": {"name": "small strains in a hybrid, starting from the crystal as relaxed in r²SCAN0", "program": "dft", "run_in": "r²SCAN0", "as_run": ["The DFT code strained the relaxed crystal in r²SCAN0. Its stresses are corrected for a coarse k-mesh by runs of r²SCAN."], "by_quantity": ["bulk modulus: r²SCAN0, Hill's mean"], "in_general": "The crystal is strained slightly along each independent direction, in the hybrid that relaxed it and its own magnetic order. Each cell's atoms are relaxed on a coarse k-mesh, and r²SCAN's change of stress on a fine one corrects for that, except in a magnetic or correlated insulator, or where a strain nearly closes r²SCAN's gap. The moduli are Hill's means at 0 K. The DFT code relaxes the crystal and each strained cell's atoms, and gives the stresses. Our own scripts combine them and fit the constants."}, "notes": ["The DFT code strained the relaxed crystal in r²SCAN0. Its stresses are corrected for a coarse k-mesh by runs of r²SCAN."], "caution": "Some of these results are doubtful; see the notes after them.", "values": {"bulk_modulus_in_GPa": 31, "shear_modulus_in_GPa": 14, "Young's_modulus_in_GPa": 36}, "structure": {"cell": {"a": 3.477, "b": 5.346, "c": 5.492}, "sites": [["Na", "2a", 0, 0, 0], ["N", "2a", 0, 0, 0.4656], ["O", "4d", 0, 0.195, 0.5873]], "relaxed_in": "r²SCAN0", "starting_structure": "a measured one from the Crystallography Open Database"}, "notes_on_the_results": {"notes": ["Elastic constants in GPa (atoms relaxed under strains of about 1%, x along a and y in the plane of a and b): C₁₁ = 38.6, C₁₂ = 24.8, C₁₃ = 11.9, C₂₂ = 82.3, C₂₃ = 15.5, C₃₃ = 73.1, C₄₄ = 15.7, C₅₅ = 6.1, C₆₆ = 10.9.", "A polycrystal, by Hill's mean: bulk modulus 31.3 GPa, shear modulus 13.9 GPa, Young's modulus 36.3 GPa, Poisson's ratio 0.31. The crystal is so anisotropic that the mean is only a rough guide, since Reuss's and Voigt's bounds put the shear modulus between 11.8 and 16.0 GPa.", "Held at the hybrid's lattice and not its own, and with its atoms relaxed, r²SCAN gives a bulk modulus of 33.2 GPa and a shear modulus of 13.0 GPa."]}, "run_times": {"this_calculation": ["r²SCAN relaxation in a fixed cell for the elastic constants, 7 runs (4 atoms, 384 k-points): from 14 s to 30 s (both of those: 6 steps) on 4 vCPUs, summing to 2.6 min.", "r²SCAN0 relaxation in a fixed cell for the elastic constants, 6 runs (4 atoms, 144 k-points): from 46 s (3 steps) to 79 s (4 steps) on 16 vCPUs, summing to 5.5 min.", "r²SCAN single point for the elastic constants, 12 runs (4 atoms): from 2 s (144 k-points) to 5 s (384 k-points) on 4 vCPUs (Intel Xeon), summing to 41 s.", "Together these used 1.7 vCPU-hours."]}}